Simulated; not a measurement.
{"formula": "FeCoGaSi", "space_group": "F-43m", "property": "band gap", "method": {"name": "HSE06, without phonons or spin–orbit coupling", "program": "dft", "known_error": "In our tests HSE06 closed several narrow gaps, of up to 0.3 eV, and an optical one of 0.75 eV. A zero can also be false where the real crystal has a lower symmetry."}, "notes": ["The remaining notes are on the crystal's structure and ground state.", "r²SCAN puts the magnetic metals Cr, Fe and Co too low in energy beside many of their compounds, so one that has been made can seem unstable, most of all where that element is among its competing phases.", "r²SCAN can give a metal moments that are too large, or that the real one lacks, and can choose the wrong order."], "caution": "The crystal's structure or ground state is in some doubt; see the notes after the results.", "values": {"band_gap_eV": 0.0}, "structure": {"cell": {"a": 5.605}, "sites": [["Fe", "4a", 0, 0, 0], ["Co", "4b", 0.5, 0.5, 0.5], ["Ga", "4c", 0.25, 0.25, 0.25], ["Si", "4d", 0.75, 0.75, 0.75]], "relaxed_in": "r²SCAN", "starting_structure": "a calculated one from the Alexandria database"}, "ground_state": {"method": "r²SCAN", "program": "dft", "energy_above_hull_meV_per_atom": 139, "band_gap_eV": 0.0, "magnetic_order": "antiferromagnetic"}, "notes_on_the_results": {"notes": ["The remaining notes are on the crystal's structure and ground state.", "In its magnetic order, a distortion strains the crystal by up to 1.6%, which is averaged out in the structure that is given."]}, "run_times": {"this_property": ["HSE06 single point with band energies (8 atoms, 245 k-points, bands at 9 k-points, spin-polarised): 2.4 min on 16 vCPUs (Intel Xeon).", "HSE06 single point (8 atoms, 245 k-points, spin-polarised): 13 s on 16 vCPUs (AMD EPYC).", "Together these used 42 vCPU-minutes."]}}